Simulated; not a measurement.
{"formula": "VMoB2", "space_group": "Amm2", "property": "Bader charges", "method": {"name": "r²SCAN, with Bader's analysis of the density", "program": "our DFT code", "known_error": "In our tests on over 100 crystals, our DFT code's and VASP's mean charges of an element differed by 0.01 e in the median, and by about 0.3 e at most, in perchlorates, where our DFT code's match a calculation with all the electrons."}, "notes": ["A Bader charge is not an oxidation state: in a salt it's usually smaller, and in an alloy it also counts how the atoms share the space.", "Our own script averages the atoms' charges, and gives any maximum of the density on a bond between two like atoms of a non-metal or metalloid to those atoms.", "Electrons between the atoms, as in an electride, count as an atom's unless the density has a maximum there."], "values": {"mean_charges_e": {"V": 1.16, "Mo": 0.62, "B": -0.89}, "mean_basin_volumes_Å3": {"V": 8.7, "Mo": 12.9, "B": 8.5}}, "structure": {"cell": {"a": 3.023, "b": 3.099, "c": 8.242}, "sites": [["V", "2a", 0, 0, 0], ["Mo", "2b", 0.5, 0, 0.2919], ["B", "2a", 0, 0, 0.7013], ["B", "2b", 0.5, 0, 0.5792]], "relaxed_in": "r²SCAN", "starting_structure": "a calculated one, made by putting other elements into a structure from the Materials Project or the Crystallography Open Database and relaxing it with the learned potential PET-OMat"}, "ground_state": {"method": "r²SCAN", "program": "our DFT code", "energy_above_hull_meV_per_atom": 0, "magnetic_order": "none"}, "run_times": {"this_property": ["Our DFT code, r²SCAN single point with Bader charges (4 atoms, 5,400 k-points): 27 s on 4 vCPUs (AMD EPYC)."]}}